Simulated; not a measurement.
{"formula": "Hg2P2Se6", "space_group": "C2/c", "property": "point defect", "of": {"defect": "F on Se's site", "site": ["Se", "8f", 0.2142, 0.1096, 0.1583]}, "method": {"name": "HSE06 supercell at one k-point, with the atoms held where r²SCAN+rVV10 left them after a search in PBEsol, and corrected for its size", "program": "VASP 6.6.1, with our DFT code for the band gap and the permittivities, and pydefect 0.10.1 for the correction"}, "notes": ["Only the nearest neighbours are listed, so longer bonds may be left out.", "The remaining notes are on the crystal's structure and ground state.", "The gap in r²SCAN+rVV10 is typically 20 to 30% too narrow, by our tests."], "caution": "Some of these results are doubtful; see the notes after them.", "values": {"host_band_gap_eV": 1.9, "stable_charges": null, "transition_levels": [{"charges": "+1/-1", "above_valence_band_eV": null, "below_conduction_band_eV": null}]}, "structure": {"cell": {"a": 6.572, "b": 11.445, "c": 13.691, "beta": 98.28}, "sites": [["Hg", "8f", 0.1765, 0.0918, 0.4393], ["P", "8f", 0.206, 0.2339, 0.9168], ["Se", "8f", 0.1188, 0.4186, 0.1227], ["Se", "8f", 0.1279, 0.1996, 0.6124], ["Se", "8f", 0.2142, 0.1096, 0.1583]], "relaxed_in": "r²SCAN+rVV10", "starting_structure": "a measured one from the Crystallography Open Database"}, "ground_state": {"method": "r²SCAN+rVV10", "program": "our DFT code", "energy_above_hull_meV_per_atom": 0, "magnetic_order": "none"}, "notes_on_the_results": {"notes": ["Charges from +1 to −1 were calculated, in a supercell of 60 atoms whose images lie 11.4 Å apart. There, at one mean-value k-point, away from Γ, VASP relaxed twelve defect structures with PBEsol, and then, with r²SCAN+rVV10, the best at each charge that the defect held. A relaxation stops, often at its first step in the second functional, once it is predicted to gain under 4 meV more in the first or 8 meV in the second, and that gain is counted. One that runs out of steps may have up to 50 meV left. The size correction (after Kumagai and Oba) uses a static permittivity taken as 7.7 to 17.9 by axis. In our DFT code's perturbation theory with r²SCAN a polar vibration is too near zero in frequency to fix the permittivity, and that vibration is taken as real and very soft. Of three sites it is on the one that is lowest at a charge of +1, by 0.02 and 0.07 eV in PBEsol. Its other charges were started only there, and on another site its levels may differ.", "VASP then ran HSE06 on four of the defect's structures and on the perfect cell, with the atoms held. Those are the states that were stable in r²SCAN or might become so, and the hybrid hasn't tested any other charge. The valence-band top is the perfect cell's highest level, moved by r²SCAN's step from its k-point to the true top, and the gap of 1.9 eV is HSE06's by our DFT code. These values leave out spin–orbit coupling, which narrows the ground state's gap by 0.04 eV.", "As the Fermi level rises through the gap, the defect's charge seems to go from +1 to −1. (+1/−1) isn't settled: at a charge of 0, the study in r²SCAN, with self-interaction taken out, traps its electron, and the hybrid binds it less than that study does, and by under 0.6 eV if at all, on a structure from that study. Whatever that state's energy, the charges +1 and −1 cross 1.58 eV above the valence-band top and 0.31 eV below the conduction-band bottom, so the donor level is at least that deep. The charge of −1 may not be stable at all, since the state at a charge of 0 may lie lower.", "Counting from the valence-band top, the study from r²SCAN+rVV10's energies, in the same gap, has (+1/−1) at 1.38 eV.", "At a charge of +1, it has 1 P at 1.59 Å, where Se had 1 P at 2.17 Å, and lies 0.8 Å off the site, and one Hg atom has moved 0.7 Å away from the defect's site. At a charge of −1, it has 1 P at 1.81 Å, where Se had 1 P at 2.17 Å, and lies 1.3 Å off the site, and one Hg atom has moved 0.8 Å away from the defect's site.", "These further numbers aren't settled. A state at a charge of 0 isn't counted, since a carrier is bound less than in r²SCAN with its self-interaction taken out. If it is counted, then by HSE06's own states, at +1, 0 and −1, the metastable (+1/0) lies 0.06 eV below the conduction-band bottom."], "on_the_method": {"known_error": "Twenty donors' levels were 0.13 eV from measured ones on average, but the eight deeper than 0.1 eV were 0.3 off and the worst 1.2."}}, "run_times": {"this_property": ["Our DFT code, r²SCAN single point (20 atoms, 24 k-points): 17 s on 4 vCPUs (AMD EPYC).", "Our DFT code, r²SCAN single point (20 atoms, 105 k-points): 13 s on 16 vCPUs (AMD EPYC).", "Our DFT code, r²SCAN single point with band energies, 3 runs (20 atoms): from 7 s (45 k-points, bands at 4 k-points) to 27 s (24 k-points, bands at 67 k-points) on 16 vCPUs, summing to 53 s.", "Our DFT code, r²SCAN single point with band energies, 2 runs (20 atoms, 24 k-points): 19 s (bands at 5 k-points) and 24 s (bands at 8 k-points) on 4 vCPUs (AMD EPYC).", "Our DFT code, HSE06 single point with band energies (20 atoms, 30 k-points, bands at 4 k-points): 3.0 min on 32 vCPUs (Intel Xeon).", "Our DFT code, r²SCAN DFPT Γ-point phonons, permittivity and Born charges with their ground state (20 atoms, 50 k-points, further k-points of its own for the field's response): 1.8 min on 16 vCPUs (AMD EPYC).", "pydefect, finite-size charge corrections, 30 runs: 2 to 5 s each on 4 vCPUs, summing to 89 s.", "Its runs, timed or not, include those on the perfect crystal, and the semilocal search for the defect's structures."]}}